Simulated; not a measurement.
{"property": "XPS core-level shifts at a defect", "host": "bixbyite In₂O₃", "formula": "In2O3", "space_group": "Ia-3", "defect": "an interstitial O", "symbol": "O_i(-2)", "charge": -2, "series": ["Core-level shifts of the host's atoms around native defects in bixbyite In₂O₃"], "method": "Every value is calculated by DFT, and not measured, in the plane-wave PAW program VASP 6.6.1. The cell has 160 sites, on a lattice from r²SCAN in our DFT code, with one mean-value k-point, a cutoff of 410 eV and the PAW files In_d and O. The start is the lowest state of this charge in an earlier search of many sites, shapes and spins, in r²SCAN and HSE06. Its relaxation is in the meta-GGA r²SCAN, as a closed shell. That state's bonds, charges and core levels are used to choose at most three atoms, within 5.5 Å of the defect. On that structure, r²SCAN, the screened hybrid HSE06 and the GGA PBEsol give each one's binding energy as the difference of two total energies (ΔSCF), without and with a whole core hole. Its electron leaves the cell, the valence electrons relax, and the atoms and the other core electrons are held. The hole has no spin, and there is no spin–orbit coupling. Such an energy holds a constant of the PAW file, so only its shift is given, from a reference in the same supercell. Our own code aligns each cell with the perfect one by its far atoms' core levels, and takes out the potential of a charged defect's images, as Kumagai and Oba's point charges (Phys. Rev. B 89, 195205) in the crystal's calculated static permittivity. Bader charges are from critic2, with the smooth valence density summed in the whole density's basins, so they can differ from all-electron ones. The warm-ups start from neutral atoms' density, which in a charged cell draws a harmless warning from VASP's mixer (BRMIX).", "definitions": "A positive shift is to a higher binding energy. It's that between two peaks of one sample, with one Fermi level, in the limit of few defects. A defect that moves the Fermi level also moves all the peaks together, which isn't counted. A charged defect's own potential is counted, with no screening by free carriers or by a nearby defect of the other sign. The initial-state part is from the Kohn–Sham core level in the ground state, and the screening part is the rest, which is negative where the electrons screen the hole better than at the reference. The final state is the one that an SCF with a closed shell reached, and there are no satellites, widths or intensities. Few atoms lie beside a dilute defect, so a shift doesn't show that its peak could be seen. A small v is a vacancy.", "lab_check": "This method missed its lab check, whose mark was a mean miss of 25%. On 36 shifts of a host's atom with one or two known bonds changed, r²SCAN's mean miss was 0.63 eV, or 56% of the measured shifts' mean size (59% in HSE06 and 52% in PBEsol). Of the 34 that were measured at 0.3 eV or more, it gave 33 the right sign and 1 almost no shift, but it gave the smaller shift of Si–H in silicon the wrong sign. All are lines of O, C, Si, Ge or As, so no metal's line was checked, and none was measured at a lone defect in a bulk crystal. They are of the same bond at a surface, at an interface or in a film, where its strain, screening and charge differ. Our shift was too large in 13 of the 14 where our defect was charged (mostly O–H), and too small in 15 of the 22 where it was neutral. On 6 shifts between two forms of a guest, mostly in heavily doped or implanted samples, r²SCAN's mean miss was 2.55 eV (89%), with every sign right. Most of that miss is from two shifts in SiO₂ between forms of opposite charge, which it made about 2.5 times too large.", "known_error": "In our tests in r²SCAN, a cell about twice as large moved 35 shifts at 16 charged defects by a mean 0.02 eV (1.5% of their mean size) and at most 0.08, and 12 shifts at 6 neutral ones by a mean 0.04 eV (6%) and at most 0.15, at a deep defect in silicon. A cutoff of 600 eV with harder PAW files for the light elements moved 20 shifts by a mean 0.01 eV (0.7%). Like atoms' core levels in the perfect cells differ by up to 0.04 eV, and mostly by under 0.01, so a shift of under 0.1 eV means little. Searching 61 defects again, with three times the random moves, found a lower state at 7 of their 183 stable charges (4%).", "lines": [{"line": "O 1s", "atom": "O1", "which": "part of the defect itself, on no site of O's own or sharing one", "neighbours_in_r²SCAN": "4 In at 2.14 to 2.21 Å and 6 O at 2.56 to 2.61 Å", "Bader_charge_in_r²SCAN_e": -1.27, "against": "the line of O in the perfect crystal", "shift_eV": {"r²SCAN": -2.16, "HSE06": -2.18, "PBEsol": -1.99}, "agreement_between_methods": "The three methods agree on the sign. They span 0.19 eV, or 9% of their mean size.", "parts_in_r²SCAN_eV": {"initial_state": -2.24, "screening": 0.08}, "alignment_and_images_included_in_r²SCAN_eV": -0.53, "reference_sites_in_r²SCAN": [{"neighbours": "4 In at 2.13 to 2.23 Å", "Bader_charge_e": -1.29}]}, {"line": "In 3d", "atom": "In4", "which": "of the In at and around the defect, the one with the largest initial-state shift, which is on or near a site of its own, 2.1 Å from the nearest part of the defect", "neighbours_in_r²SCAN": "7 O at 2.14 to 2.38 Å", "Bader_charge_in_r²SCAN_e": 1.96, "against": "the line of In on the same kind of site in the perfect crystal", "shift_eV": {"r²SCAN": -0.99, "HSE06": -1.02, "PBEsol": -0.96}, "shift_from_the_mean_line_of_all_its_sites_eV": {"r²SCAN": -0.98, "HSE06": -1.01, "PBEsol": -0.95}, "agreement_between_methods": "The three methods agree on the sign. They span 0.06 eV, or 6% of their mean size.", "parts_in_r²SCAN_eV": {"initial_state": -0.99, "screening": 0.0}, "alignment_and_images_included_in_r²SCAN_eV": -0.52, "reference_sites_in_r²SCAN": [{"share": 0.25, "neighbours": "6 O at 2.18 Å", "Bader_charge_e": 1.94, "shift_from_the_mean_eV": -0.04}, {"is_this_atom's": true, "share": 0.75, "neighbours": "6 O at 2.13 to 2.23 Å", "Bader_charge_e": 1.93, "shift_from_the_mean_eV": 0.01}]}], "structure_in_r²SCAN": {"shape": "One O lies between the sites, with 4 In at 2.14 to 2.21 Å and 6 O at 2.56 to 2.61 Å.", "largest_force_eV_per_Å": 0.02, "nearest_and_most_shifted_atoms": {"columns": "atom, x, y and z (Å from the defect's middle), Bader charge (e), and initial-state shift (eV; In 3d and O 1s) from its own site in the perfect crystal, or for one of the defect's own atoms from its reference", "rows": ["O1 0.000 0.000 0.000 -1.27 -2.24", "In2 -1.315 -0.999 -1.360 +1.96 -0.98", "In3 1.362 1.315 -0.997 +1.96 -0.99", "In4 0.999 -1.361 1.316 +1.96 -0.99", "In5 -1.277 1.278 1.278 +1.95 -0.66", "O6 -0.038 0.615 -2.483 -1.28 -1.30", "O7 -0.614 -2.483 0.040 -1.28 -1.30", "O8 2.484 0.039 0.616 -1.28 -1.30", "O9 -0.074 2.613 -0.043 -1.28 -1.04", "O10 -2.613 -0.044 0.076 -1.28 -1.04", "O11 0.045 0.075 2.613 -1.28 -1.03", "O12 -0.003 -2.268 -2.675 -1.29 -0.66", "O13 2.676 0.003 -2.267 -1.29 -0.66", "O14 2.268 -2.675 0.003 -1.29 -0.66", "O15 -2.832 0.115 -2.670 -1.29 -0.69", "In16 1.094 -0.730 -3.666 +1.92 -0.69"]}, "primitive_cell_Å": ["5.0785 5.0785 5.0785", "5.0785 -5.0785 -5.0785", "-5.0785 5.0785 -5.0785"], "supercell_matrix": [[-1, 1, 0], [-1, -1, -2], [-1, -2, -1]], "nearest_image_Å": 14.4}, "run_times": ["r²SCAN relaxation in VASP, with core levels and a triplet's single point (161 atoms): 1,586 s on 16 vCPUs (AMD EPYC).", "r²SCAN relaxation of the perfect cell in VASP, with core levels and Bader charges (160 atoms): 545 s on 16 vCPUs (AMD EPYC).", "r²SCAN single point in VASP, and its Bader charges in critic2, 2 runs (160 to 161 atoms): 736 to 965 s each on 16 vCPUs (AMD EPYC).", "r²SCAN single points without a core hole and with each, in VASP, from a semilocal warm-up, 3 runs (160 to 161 atoms): 1,473 to 2,514 s each on 16 vCPUs (AMD EPYC).", "HSE06 single point without a core hole, in VASP, from a semilocal warm-up, 2 runs (160 to 161 atoms): 1,448 to 1,614 s each on 16 vCPUs (Intel Xeon).", "HSE06 single point with a core hole, in VASP, from a semilocal warm-up, 5 runs (160 to 161 atoms): 1,408 to 2,764 s each on 16 vCPUs (AMD EPYC, Intel Xeon).", "PBEsol single points without a core hole and with each, in VASP, from a semilocal warm-up, 3 runs (160 to 161 atoms): 446 to 1,126 s each on 16 vCPUs (AMD EPYC, Intel Xeon).", "PBEsol single point without a core hole, in VASP, from a semilocal warm-up (160 atoms): 215 s on 16 vCPUs (AMD EPYC)."]}